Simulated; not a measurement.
{"formula": "CaMg3Pd2", "space_group": "P6/mmm", "property": "magnetic ground state among collinear orders", "method": {"name": "r²SCAN", "program": "dft", "known_error": "On metals with no moment on V to Ni or in an f shell in our tests, it told rightly whether a magnet has a net moment or is an antiferromagnet in 4 of 7, gave moments to 7 of 18 that have no magnetic order, and made weak magnets' moments several times too large. Its competing phases and elements may have used any of our builds. Put on one zero, their energies agreed within 0.13 meV per atom in nine of ten, but about one magnetic run in fifty ended in another state."}, "notes": ["The moments are spins alone, and a site's is that within a sphere whose radius is about 0.4 of its atom's shortest bond.", "The polarisation is averaged over about 0.1 eV.", "This is the lowest state found from two collinear starts."], "caution": "Some of these results are doubtful; see the notes after them.", "structure": {"cell": {"a": 5.849, "c": 4.221}, "sites": [["Ca", "1a", 0, 0, 0], ["Mg", "3g", 0.5, 0, 0.5], ["Pd", "2c", "1/3", "2/3", 0]], "relaxed_in": "r²SCAN", "starting_structure": "a calculated one from the Alexandria database"}, "values": {"magnetic_order": "ferromagnetic", "kind_of_order_is_decided_in_this_method": false, "net_moment_μB_per_formula_unit": 0.42, "magnetisation_T": 0.039, "site_moments_μB": {"Ca": 0.07, "Pd": 0.05}, "spin_polarisation_at_fermi_level_percent": 0}, "ground_state": {"method": "r²SCAN", "program": "dft", "energy_above_hull_meV_per_atom": 62}, "notes_on_the_results": {"notes": ["The magnetic order is undecided, since no order with opposed spins was tried. The values are for parallel spins. DFT often gives a metal weak moments that the real one lacks, so this one's may not be real."]}}